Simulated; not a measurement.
{"material": "amorphous Be₀.₈Hf₀.₂O₁.₂ on GaN", "family": "amorphous insulators on GaN and silicon carbide", "design": {"channel": "GaN", "host": "Be", "guest": "Hf", "share": 0.2, "nitrogen": 0}, "what": "one periodic stack of amorphous Be₀.₈Hf₀.₂O₁.₂ and GaN(0001), with two interfaces", "formula": "Be52Ga120Hf13H18N120O87", "method": "Quenched from the melt with the learned potential PET-MAD, and partly relaxed in r²SCAN with the channel's inner planes held. The barriers use this stack's line-up, HSE06 edges for the channel, and dielectric-dependent PBE0 edges for the vibrating glass. The channel is two mirrored halves, whose backs are capped with hydrogen and face each other across a gap.", "check_against_measurements": {"summary": "Barriers for holes were compared with 18 photoemission values from three groups, mostly of simple oxides on GaN. A change of insulator within one group's values was 0.63 eV off, against 1.03 eV for predicting no change, but among the metal oxides alone it was hardly better than predicting no change. Barriers for electrons failed the same check (1.6 eV off, no better than no change), and oxynitrides, the interface's own dipole and the other properties are unchecked.", "properties": {"barrier for holes": {"bar": "missed, with an error in a change of 0.63 eV, where 0.5 was allowed and predicting no change gives 1.03", "least_change_taken_as_resolved": "0.65 eV"}}, "failed": {"barrier for electrons": "an error in a change of 1.63 eV, against a bar of 0.50 and 1.60 for predicting no change"}}, "known_limit": "Against 12 measured cases on GaN and SiC, ten of this method's conduction edges were within about 0.8 eV, as often high as low. MgO's was about 3 eV too low, and that of an oxide of Al and Ti 1.5 eV too high. So a change in the barrier for electrons between insulators was no better than predicting none.", "caveats": ["By our own rule, a cell is partly crystallised if its cations' strongest Bragg peak is over half a perfect crystal's. Glassy ones have 0.15 to 0.4 of it, and some lie between.", "The hybrid's gaps of these glasses can miss those of real films by about 2 eV either way. Silica's is 9.9 eV against a measured 8.9 (Afanas'ev and Stesmans, 2000), and MgO's barriers on GaN are 2.3 eV for holes and 0.1 for electrons, against a measured 1.2 and 2.8 (Supardan and colleagues, 2019)."], "quench_ps": 14.4, "partly_crystallised": false, "strongest_bragg_peak_of_the_cations": 0.14, "barriers_ev": {"electrons": 2.431, "holes": 1.83}, "r2scan_gap_at_one_k_point_ev": 2.348, "largest_force_left_ev_angstrom": 0.039, "structure_from_learned_potential": {"lattice_angstrom": [[9.567, 5.524, 0.0], [-9.567, 5.524, 0.0], [0.0, 0.0, 44.92]], "sites_fractional": [["Ga", 0.0015, 0.4913, 0.6249], ["Ga", 0.1724, 0.8219, 0.6283], ["Ga", 0.0044, 0.9964, 0.6242], ["Ga", 0.1673, 0.3273, 0.6218], ["Ga", 0.3336, 0.6575, 0.6241], ["Ga", 0.3357, 0.1629, 0.6253], ["Ga", 0.4989, 0.4958, 0.6219], ["Ga", 0.6724, 0.8319, 0.6252], ["Ga", 0.507, 0.0076, 0.6237], ["Ga", 0.6679, 0.3316, 0.6219], ["Ga", 0.8307, 0.6586, 0.6267], ["Ga", 0.8394, 0.1637, 0.6249], ["N", 0.1675, 0.6595, 0.6108], ["N", 0.3334, 0.9954, 0.6109], ["N", 0.1694, 0.1617, 0.6094], ["N", 0.3326, 0.4939, 0.6082], ["N", 0.5031, 0.8327, 0.6126], ["N", 0.4985, 0.3278, 0.6089], ["N", 0.6683, 0.6652, 0.6101], ["N", 0.8361, 0.9958, 0.6102], ["N", 0.6759, 0.1676, 0.6094], ["N", 0.838, 0.4991, 0.6106], ["N", 0.0028, 0.8266, 0.6129], ["N", 0.0017, 0.3278, 0.609], ["Ga", 0.1664, 0.6661, 0.5674], ["Ga", 0.3325, 0.9993, 0.5674], ["Ga", 0.1672, 0.166, 0.5665], ["Ga", 0.3332, 0.4995, 0.5657], ["Ga", 0.5006, 0.8331, 0.5677], ["Ga", 0.4988, 0.3319, 0.5662], ["Ga", 0.6676, 0.6671, 0.5668], ["Ga", 0.8339, 0.9997, 0.5669], ["Ga", 0.6683, 0.1667, 0.5663], ["Ga", 0.8345, 0.5007, 0.5671], ["Ga", 0.0008, 0.8322, 0.5681], ["Ga", 0.9999, 0.3328, 0.5663], ["N", 0.0, 0.5, 0.5526], ["N", 0.1667, 0.8333, 0.5526], ["N", 0.0, 0.0, 0.5526], ["N", 0.1667, 0.3333, 0.5526], ["N", 0.3333, 0.6667, 0.5526], ["N", 0.3333, 0.1667, 0.5526], ["N", 0.5, 0.5, 0.5526], ["N", 0.6667, 0.8333, 0.5526], ["N", 0.5, 0.0, 0.5526], ["N", 0.6667, 0.3333, 0.5526], ["N", 0.8333, 0.6667, 0.5526], ["N", 0.8333, 0.1667, 0.5526], ["Ga", 0.0, 0.5, 0.509], ["Ga", 0.1667, 0.8333, 0.509], ["Ga", 0.0, 0.0, 0.509], ["Ga", 0.1667, 0.3333, 0.509], ["Ga", 0.3333, 0.6667, 0.509], ["Ga", 0.3333, 0.1667, 0.509], ["Ga", 0.5, 0.5, 0.509], ["Ga", 0.6667, 0.8333, 0.509], ["Ga", 0.5, 0.0, 0.509], ["Ga", 0.6667, 0.3333, 0.509], ["Ga", 0.8333, 0.6667, 0.509], ["Ga", 0.8333, 0.1667, 0.509], ["N", 0.1667, 0.6667, 0.4947], ["N", 0.3333, 1.0, 0.4947], ["N", 0.1667, 0.1667, 0.4947], ["N", 0.3333, 0.5, 0.4947], ["N", 0.5, 0.8333, 0.4947], ["N", 0.5, 0.3333, 0.4947], ["N", 0.6667, 0.6667, 0.4947], ["N", 0.8333, 1.0, 0.4947], ["N", 0.6667, 0.1667, 0.4947], ["N", 0.8333, 0.5, 0.4947], ["N", 0.0, 0.8333, 0.4947], ["N", 1.0, 0.3333, 0.4947], ["Ga", 0.1667, 0.6667, 0.4512], ["Ga", 0.3333, 1.0, 0.4512], ["Ga", 0.1667, 0.1667, 0.4512], ["Ga", 0.3333, 0.5, 0.4512], ["Ga", 0.5, 0.8333, 0.4512], ["Ga", 0.5, 0.3333, 0.4512], ["Ga", 0.6667, 0.6667, 0.4512], ["Ga", 0.8333, 1.0, 0.4512], ["Ga", 0.6667, 0.1667, 0.4512], ["Ga", 0.8333, 0.5, 0.4512], ["Ga", 0.0, 0.8333, 0.4512], ["Ga", 1.0, 0.3333, 0.4512], ["N", 0.0, 0.5, 0.4369], ["N", 0.1667, 0.8333, 0.4369], ["N", 0.0, 0.0, 0.4369], ["N", 0.1667, 0.3333, 0.4369], ["N", 0.3333, 0.6667, 0.4369], ["N", 0.3333, 0.1667, 0.4369], ["N", 0.5, 0.5, 0.4369], ["N", 0.6667, 0.8333, 0.4369], ["N", 0.5, 0.0, 0.4369], ["N", 0.6667, 0.3333, 0.4369], ["N", 0.8333, 0.6667, 0.4369], ["N", 0.8333, 0.1667, 0.4369], ["Ga", 0.0, 0.5, 0.3933], ["Ga", 0.1667, 0.8333, 0.3933], ["Ga", 0.0, 0.0, 0.3933], ["Ga", 0.1667, 0.3333, 0.3933], ["Ga", 0.3333, 0.6667, 0.3933], ["Ga", 0.3333, 0.1667, 0.3933], ["Ga", 0.5, 0.5, 0.3933], ["Ga", 0.6667, 0.8333, 0.3933], ["Ga", 0.5, 0.0, 0.3933], ["Ga", 0.6667, 0.3333, 0.3933], ["Ga", 0.8333, 0.6667, 0.3933], ["Ga", 0.8333, 0.1667, 0.3933], ["N", 0.1667, 0.6667, 0.3791], ["N", 0.3333, 1.0, 0.3791], ["N", 0.1667, 0.1667, 0.3791], ["N", 0.3333, 0.5, 0.3791], ["N", 0.5, 0.8333, 0.3791], ["N", 0.5, 0.3333, 0.3791], ["N", 0.6667, 0.6667, 0.3791], ["N", 0.8333, 1.0, 0.3791], ["N", 0.6667, 0.1667, 0.3791], ["N", 0.8333, 0.5, 0.3791], ["N", 0.0, 0.8333, 0.3791], ["N", 1.0, 0.3333, 0.3791], ["H", 0.3333, 1.0, 0.3564], ["H", 0.1667, 0.1667, 0.3564], ["H", 0.3333, 0.5, 0.3564], ["H", 0.5, 0.8333, 0.3564], ["H", 0.6667, 0.6667, 0.3564], ["H", 0.6667, 0.1667, 0.3564], ["H", 0.8333, 0.5, 0.3564], ["H", 0.0, 0.8333, 0.3564], ["H", 1.0, 0.3333, 0.3564], ["Ga", 0.0018, 0.5057, 0.0033], ["Ga", 0.1676, 0.835, 0.0009], ["Ga", 0.0057, 0.0072, 0.0019], ["Ga", 0.1732, 0.347, 0.9985], ["Ga", 0.3377, 0.672, 0.0001], ["Ga", 0.3371, 0.1637, 0.9975], ["Ga", 0.4936, 0.4871, 0.9966], ["Ga", 0.6638, 0.8341, 0.0023], ["Ga", 0.5037, 0.0009, 0.0018], ["Ga", 0.672, 0.3319, 0.9983], ["Ga", 0.8344, 0.669, 0.002], ["Ga", 0.8414, 0.1711, 0.0008], ["N", 0.1704, 0.6703, 0.0149], ["N", 0.335, 0.9994, 0.0147], ["N", 0.1753, 0.1766, 0.0127], ["N", 0.3395, 0.5057, 0.0138], ["N", 0.5004, 0.8349, 0.0162], ["N", 0.5046, 0.3284, 0.013], ["N", 0.661, 0.6613, 0.0128], ["N", 0.8346, 0.0016, 0.0151], ["N", 0.6729, 0.1686, 0.0145], ["N", 0.8298, 0.5002, 0.0152], ["N", 0.0024, 0.838, 0.0153], ["N", 0.0058, 0.3391, 0.0153], ["Ga", 0.168, 0.6676, 0.0582], ["Ga", 0.3336, 0.0004, 0.0578], ["Ga", 0.1692, 0.1692, 0.057], ["Ga", 0.3346, 0.5007, 0.0572], ["Ga", 0.4996, 0.8333, 0.0586], ["Ga", 0.501, 0.3327, 0.0567], ["Ga", 0.6647, 0.6647, 0.0571], ["Ga", 0.8335, 0.0005, 0.0583], ["Ga", 0.6678, 0.1675, 0.0578], ["Ga", 0.8318, 0.4991, 0.0582], ["Ga", 0.0008, 0.8341, 0.0584], ["Ga", 0.0014, 0.3338, 0.0582], ["N", 0.0, 0.5, 0.0721], ["N", 0.1667, 0.8333, 0.0721], ["N", 0.0, 0.0, 0.0721], ["N", 0.1667, 0.3333, 0.0721], ["N", 0.3333, 0.6667, 0.0721], ["N", 0.3333, 0.1667, 0.0721], ["N", 0.5, 0.5, 0.0721], ["N", 0.6667, 0.8333, 0.0721], ["N", 0.5, 0.0, 0.0721], ["N", 0.6667, 0.3333, 0.0721], ["N", 0.8333, 0.6667, 0.0721], ["N", 0.8333, 0.1667, 0.0721], ["Ga", 0.0, 0.5, 0.1156], ["Ga", 0.1667, 0.8333, 0.1156], ["Ga", 0.0, 0.0, 0.1156], ["Ga", 0.1667, 0.3333, 0.1156], ["Ga", 0.3333, 0.6667, 0.1156], ["Ga", 0.3333, 0.1667, 0.1156], ["Ga", 0.5, 0.5, 0.1156], ["Ga", 0.6667, 0.8333, 0.1156], ["Ga", 0.5, 0.0, 0.1156], ["Ga", 0.6667, 0.3333, 0.1156], ["Ga", 0.8333, 0.6667, 0.1156], ["Ga", 0.8333, 0.1667, 0.1156], ["N", 0.1667, 0.6667, 0.1299], ["N", 0.3333, 1.0, 0.1299], ["N", 0.1667, 0.1667, 0.1299], ["N", 0.3333, 0.5, 0.1299], ["N", 0.5, 0.8333, 0.1299], ["N", 0.5, 0.3333, 0.1299], ["N", 0.6667, 0.6667, 0.1299], ["N", 0.8333, 1.0, 0.1299], ["N", 0.6667, 0.1667, 0.1299], ["N", 0.8333, 0.5, 0.1299], ["N", 0.0, 0.8333, 0.1299], ["N", 1.0, 0.3333, 0.1299], ["Ga", 0.1667, 0.6667, 0.1735], ["Ga", 0.3333, 1.0, 0.1735], ["Ga", 0.1667, 0.1667, 0.1735], ["Ga", 0.3333, 0.5, 0.1735], ["Ga", 0.5, 0.8333, 0.1735], ["Ga", 0.5, 0.3333, 0.1735], ["Ga", 0.6667, 0.6667, 0.1735], ["Ga", 0.8333, 1.0, 0.1735], ["Ga", 0.6667, 0.1667, 0.1735], ["Ga", 0.8333, 0.5, 0.1735], ["Ga", 0.0, 0.8333, 0.1735], ["Ga", 1.0, 0.3333, 0.1735], ["N", 0.0, 0.5, 0.1877], ["N", 0.1667, 0.8333, 0.1877], ["N", 0.0, 0.0, 0.1877], ["N", 0.1667, 0.3333, 0.1877], ["N", 0.3333, 0.6667, 0.1877], ["N", 0.3333, 0.1667, 0.1877], ["N", 0.5, 0.5, 0.1877], ["N", 0.6667, 0.8333, 0.1877], ["N", 0.5, 0.0, 0.1877], ["N", 0.6667, 0.3333, 0.1877], ["N", 0.8333, 0.6667, 0.1877], ["N", 0.8333, 0.1667, 0.1877], ["Ga", 0.0, 0.5, 0.2313], ["Ga", 0.1667, 0.8333, 0.2313], ["Ga", 0.0, 0.0, 0.2313], ["Ga", 0.1667, 0.3333, 0.2313], ["Ga", 0.3333, 0.6667, 0.2313], ["Ga", 0.3333, 0.1667, 0.2313], ["Ga", 0.5, 0.5, 0.2313], ["Ga", 0.6667, 0.8333, 0.2313], ["Ga", 0.5, 0.0, 0.2313], ["Ga", 0.6667, 0.3333, 0.2313], ["Ga", 0.8333, 0.6667, 0.2313], ["Ga", 0.8333, 0.1667, 0.2313], ["N", 0.1667, 0.6667, 0.2455], ["N", 0.3333, 1.0, 0.2455], ["N", 0.1667, 0.1667, 0.2455], ["N", 0.3333, 0.5, 0.2455], ["N", 0.5, 0.8333, 0.2455], ["N", 0.5, 0.3333, 0.2455], ["N", 0.6667, 0.6667, 0.2455], ["N", 0.8333, 1.0, 0.2455], ["N", 0.6667, 0.1667, 0.2455], ["N", 0.8333, 0.5, 0.2455], ["N", 0.0, 0.8333, 0.2455], ["N", 1.0, 0.3333, 0.2455], ["H", 0.3333, 1.0, 0.2682], ["H", 0.1667, 0.1667, 0.2682], ["H", 0.3333, 0.5, 0.2682], ["H", 0.5, 0.8333, 0.2682], ["H", 0.6667, 0.6667, 0.2682], ["H", 0.6667, 0.1667, 0.2682], ["H", 0.8333, 0.5, 0.2682], ["H", 0.0, 0.8333, 0.2682], ["H", 1.0, 0.3333, 0.2682], ["O", 0.7321, 0.8627, 0.754], ["O", 0.33, 0.8262, 0.8662], ["Be", 0.2783, 0.97, 0.943], ["O", 0.0122, 0.5874, 0.8519], ["O", 0.0872, 0.306, 0.894], ["O", 0.8753, 0.1651, 0.6657], ["O", 0.4328, 0.4047, 0.9593], ["Hf", 0.7068, 0.7185, 0.8389], ["Be", 0.1501, 0.8445, 0.7773], ["O", 0.5215, 0.6941, 0.8618], ["O", 0.8862, 0.221, 0.9605], ["O", 0.1777, 0.6572, 0.7052], ["Hf", 0.3767, 0.4872, 0.8512], ["O", 0.7541, 0.6107, 0.6661], ["O", 0.89, 0.0152, 0.9103], ["Be", 0.7951, 0.0009, 0.7378], ["Hf", 0.705, 0.3462, 0.9022], ["Be", 0.6094, 0.9935, 0.8987], ["O", 0.919, 0.3929, 0.7515], ["O", 0.1775, 0.3897, 0.9575], ["Be", 0.883, 0.0337, 0.6785], ["O", 0.7351, 0.3684, 0.815], ["O", 0.0279, 0.702, 0.6689], ["O", 0.3115, 0.3025, 0.7641], ["O", 0.9063, 0.3886, 0.9167], ["O", 0.1838, 0.8472, 0.815], ["Be", 0.4908, 0.507, 0.7057], ["Be", 0.3841, 0.6019, 0.7855], ["Be", 0.6165, 0.1384, 0.9455], ["Be", 0.5266, 0.6922, 0.905], ["O", 0.6981, 0.3006, 0.9566], ["Be", 0.2991, 0.0925, 0.698], ["O", 0.8286, 0.1607, 0.8135], ["O", 0.187, 0.9323, 0.7051], ["O", 0.5271, 0.6606, 0.7703], ["O", 0.2044, 0.1248, 0.8189], ["Be", 0.8938, 0.4479, 0.8323], ["O", 0.8484, 0.3386, 0.863], ["O", 0.9076, 0.5442, 0.7113], ["Be", 0.4223, 0.0943, 0.7524], ["Hf", 0.8196, 0.8544, 0.9394], ["Be", 0.8864, 0.6493, 0.6898], ["Be", 0.3124, 0.2431, 0.7342], ["O", 0.505, 0.0262, 0.8223], ["O", 0.777, 0.7286, 0.7979], ["Hf", 0.1114, 0.5492, 0.7441], ["Be", 0.4406, 0.24, 0.878], ["O", 0.1702, 0.3138, 0.6648], ["Be", 0.079, 0.1274, 0.8044], ["O", 0.6483, 0.0067, 0.8652], ["O", 0.178, 0.1698, 0.7125], ["Be", 0.39, 0.2598, 0.9377], ["O", 0.4981, 0.2856, 0.911], ["O", 0.0028, 0.447, 0.6647], ["O", 0.4049, 0.1763, 0.7257], ["Be", 0.0211, 0.5661, 0.6859], ["Be", 0.0027, 0.3134, 0.677], ["O", 0.5923, 0.6777, 0.7082], ["Be", 0.669, 0.78, 0.7841], ["Hf", 0.0262, 0.1972, 0.9345], ["O", 0.3273, 0.3, 0.8677], ["Hf", 0.1569, 0.6453, 0.8194], ["Be", 0.1793, 0.3196, 0.7091], ["Be", 0.8156, 0.7014, 0.8952], ["O", 0.5916, 0.5118, 0.8422], ["O", 0.5436, 0.0598, 0.6644], ["O", 0.6471, 0.1357, 0.9123], ["Be", 0.4024, 0.3473, 0.792], ["Hf", 0.0206, 0.9382, 0.7227], ["O", 0.9713, 0.5173, 0.9634], ["O", 0.2417, 0.2506, 0.9241], ["O", 0.8715, 0.7682, 0.7059], ["O", 0.1581, 0.8344, 0.9593], ["O", 0.5029, 0.8369, 0.9119], ["Be", 0.3208, 0.4144, 0.9384], ["O", 0.5662, 0.1493, 0.7672], ["Be", 0.3121, 0.9528, 0.8787], ["Be", 0.6342, 0.3102, 0.7826], ["Hf", 0.6923, 0.1804, 0.8399], ["O", 0.9897, 0.0276, 0.9615], ["Be", 0.7373, 0.7274, 0.6864], ["Be", 0.1669, 0.7989, 0.6875], ["Be", 0.3219, 0.7953, 0.9027], ["Be", 0.9684, 0.9489, 0.8877], ["Be", 0.4408, 0.9234, 0.6778], ["O", 0.1233, 0.6866, 0.773], ["O", 0.3792, 0.5537, 0.9154], ["O", 0.7076, 0.8465, 0.6677], ["Be", 0.5742, 0.7871, 0.689], ["O", 0.8944, 0.0176, 0.7129], ["O", 0.2973, 0.1468, 0.6658], ["O", 0.9639, 0.8244, 0.9127], ["O", 0.0835, 0.2605, 0.7924], ["O", 0.3597, 0.4515, 0.8074], ["O", 0.6668, 0.8679, 0.815], ["O", 0.2911, 0.8352, 0.6642], ["Be", 0.3137, 0.7025, 0.6856], ["O", 0.0047, 0.4436, 0.8097], ["O", 0.0149, 0.0265, 0.6652], ["O", 0.3286, 0.6042, 0.6634], ["O", 0.819, 0.5618, 0.9043], ["O", 0.7868, 0.1301, 0.7439], ["O", 0.4761, 0.4745, 0.6623], ["O", 0.465, 0.8251, 0.6972], ["O", 0.365, 0.7045, 0.8094], ["Be", 0.9139, 0.8598, 0.788], ["Be", 0.6104, 0.4494, 0.674], ["O", 0.2424, 0.5114, 0.7661], ["Be", 0.2877, 0.6051, 0.9333], ["O", 0.654, 0.8459, 0.9611], ["O", 0.935, 0.9949, 0.803], ["O", 0.1821, 0.6378, 0.9127], ["Be", 0.6076, 0.723, 0.7416], ["Hf", 0.3376, 0.0499, 0.8119], ["O", 0.4899, 0.2854, 0.8042], ["Be", 0.6246, 0.2071, 0.6798], ["Be", 0.8742, 0.3585, 0.9506], ["Hf", 0.995, 0.6753, 0.9354], ["O", 0.2166, 0.5226, 0.8527], ["O", 0.8562, 0.7018, 0.9613], ["O", 0.5267, 0.9966, 0.9611], ["Be", 0.5876, 0.3243, 0.7257], ["O", 0.0246, 0.8747, 0.7647], ["Hf", 0.052, 0.4643, 0.8835], ["O", 0.5753, 0.4341, 0.7075], ["Hf", 0.4888, 0.8473, 0.8402], ["O", 0.6821, 0.7149, 0.9093], ["O", 0.6419, 0.3325, 0.6618], ["O", 0.3645, 0.708, 0.9598], ["O", 0.6838, 0.4046, 0.7544], ["O", 0.3299, 0.4437, 0.7086], ["Be", 0.5103, 0.8476, 0.9492], ["Be", 0.6051, 0.379, 0.8313], ["O", 0.2945, 0.9882, 0.7693], ["O", 0.3041, 0.9264, 0.9119], ["O", 0.044, 0.3295, 0.7132], ["Be", 0.9716, 0.2938, 0.8027], ["Be", 0.19, 0.2349, 0.8904], ["Be", 0.914, 0.2685, 0.7345], ["Be", 0.8102, 0.0128, 0.81], ["Be", 0.6675, 0.1627, 0.7421], ["Be", 0.8217, 0.4485, 0.7379], ["O", 0.3346, 0.0798, 0.8609], ["O", 0.5898, 0.2842, 0.8614], ["O", 0.3434, 0.1202, 0.9574], ["O", 0.8627, 0.8054, 0.8652], ["Be", 0.1633, 0.1611, 0.6734], ["O", 0.1016, 0.0795, 0.8768], ["Be", 0.3285, 0.4639, 0.673], ["Be", 0.2174, 0.125, 0.854], ["Be", 0.2262, 0.3695, 0.7792], ["O", 0.6559, 0.2309, 0.7129]]}, "structure_after_r2scan": {"lattice_angstrom": [[9.567, 5.524, 0.0], [-9.567, 5.524, 0.0], [0.0, 0.0, 44.92]], "sites_fractional": [["Ga", 0.9996, 0.4944, 0.6246], ["Ga", 0.171, 0.8247, 0.6285], ["Ga", 0.0027, 0.9994, 0.6239], ["Ga", 0.1671, 0.3302, 0.6224], ["Ga", 0.3337, 0.6597, 0.6249], ["Ga", 0.3346, 0.1646, 0.6252], ["Ga", 0.4995, 0.4981, 0.6217], ["Ga", 0.6704, 0.8329, 0.6249], ["Ga", 0.5056, 0.0096, 0.6238], ["Ga", 0.6673, 0.334, 0.6218], ["Ga", 0.8308, 0.6623, 0.6262], ["Ga", 0.8375, 0.1661, 0.6243], ["N", 0.1675, 0.6618, 0.6113], ["N", 0.3324, 0.9973, 0.6109], ["N", 0.1688, 0.1648, 0.6094], ["N", 0.3323, 0.4966, 0.6086], ["N", 0.5014, 0.8346, 0.6126], ["N", 0.4977, 0.3296, 0.6088], ["N", 0.668, 0.6672, 0.6097], ["N", 0.8345, 0.9984, 0.6102], ["N", 0.6743, 0.1698, 0.6093], ["N", 0.8371, 0.5018, 0.6103], ["N", 0.0026, 0.8302, 0.6128], ["N", 0.0017, 0.3308, 0.6094], ["Ga", 0.1668, 0.6666, 0.5675], ["Ga", 0.3324, 0.9996, 0.5675], ["Ga", 0.1674, 0.1665, 0.5665], ["Ga", 0.3329, 0.4996, 0.5659], ["Ga", 0.5003, 0.8334, 0.5677], ["Ga", 0.4987, 0.3321, 0.5662], ["Ga", 0.6675, 0.6673, 0.5666], ["Ga", 0.8335, 0.9999, 0.5668], ["Ga", 0.668, 0.167, 0.5663], ["Ga", 0.8344, 0.5011, 0.5669], ["Ga", 0.0007, 0.8326, 0.5681], ["Ga", 0.0001, 0.3331, 0.5664], ["N", 0.0, 0.5, 0.5526], ["N", 0.1667, 0.8333, 0.5526], ["N", 0.0, 0.0, 0.5526], ["N", 0.1667, 0.3333, 0.5526], ["N", 0.3333, 0.6667, 0.5526], ["N", 0.3333, 0.1667, 0.5526], ["N", 0.5, 0.5, 0.5526], ["N", 0.6667, 0.8333, 0.5526], ["N", 0.5, 0.0, 0.5526], ["N", 0.6667, 0.3333, 0.5526], ["N", 0.8333, 0.6667, 0.5526], ["N", 0.8333, 0.1667, 0.5526], ["Ga", 0.0, 0.5, 0.509], ["Ga", 0.1667, 0.8333, 0.509], ["Ga", 0.0, 0.0, 0.509], ["Ga", 0.1667, 0.3333, 0.509], ["Ga", 0.3333, 0.6667, 0.509], ["Ga", 0.3333, 0.1667, 0.509], ["Ga", 0.5, 0.5, 0.509], ["Ga", 0.6667, 0.8333, 0.509], ["Ga", 0.5, 0.0, 0.509], ["Ga", 0.6667, 0.3333, 0.509], ["Ga", 0.8333, 0.6667, 0.509], ["Ga", 0.8333, 0.1667, 0.509], ["N", 0.1667, 0.6667, 0.4947], ["N", 0.3333, 1.0, 0.4947], ["N", 0.1667, 0.1667, 0.4947], ["N", 0.3333, 0.5, 0.4947], ["N", 0.5, 0.8333, 0.4947], ["N", 0.5, 0.3333, 0.4947], ["N", 0.6667, 0.6667, 0.4947], ["N", 0.8333, 1.0, 0.4947], ["N", 0.6667, 0.1667, 0.4947], ["N", 0.8333, 0.5, 0.4947], ["N", 0.0, 0.8333, 0.4947], ["N", 1.0, 0.3333, 0.4947], ["Ga", 0.1667, 0.6667, 0.4512], ["Ga", 0.3333, 1.0, 0.4512], ["Ga", 0.1667, 0.1667, 0.4512], ["Ga", 0.3333, 0.5, 0.4512], ["Ga", 0.5, 0.8333, 0.4512], ["Ga", 0.5, 0.3333, 0.4512], ["Ga", 0.6667, 0.6667, 0.4512], ["Ga", 0.8333, 1.0, 0.4512], ["Ga", 0.6667, 0.1667, 0.4512], ["Ga", 0.8333, 0.5, 0.4512], ["Ga", 0.0, 0.8333, 0.4512], ["Ga", 1.0, 0.3333, 0.4512], ["N", 0.0, 0.5, 0.4369], ["N", 0.1667, 0.8333, 0.4369], ["N", 0.0, 0.0, 0.4369], ["N", 0.1667, 0.3333, 0.4369], ["N", 0.3333, 0.6667, 0.4369], ["N", 0.3333, 0.1667, 0.4369], ["N", 0.5, 0.5, 0.4369], ["N", 0.6667, 0.8333, 0.4369], ["N", 0.5, 0.0, 0.4369], ["N", 0.6667, 0.3333, 0.4369], ["N", 0.8333, 0.6667, 0.4369], ["N", 0.8333, 0.1667, 0.4369], ["Ga", 0.0, 0.5, 0.3933], ["Ga", 0.1667, 0.8333, 0.3933], ["Ga", 0.0, 0.0, 0.3933], ["Ga", 0.1667, 0.3333, 0.3933], ["Ga", 0.3333, 0.6667, 0.3933], ["Ga", 0.3333, 0.1667, 0.3933], ["Ga", 0.5, 0.5, 0.3933], ["Ga", 0.6667, 0.8333, 0.3933], ["Ga", 0.5, 0.0, 0.3933], ["Ga", 0.6667, 0.3333, 0.3933], ["Ga", 0.8333, 0.6667, 0.3933], ["Ga", 0.8333, 0.1667, 0.3933], ["N", 0.1667, 0.6667, 0.3791], ["N", 0.3333, 1.0, 0.3791], ["N", 0.1667, 0.1667, 0.3791], ["N", 0.3333, 0.5, 0.3791], ["N", 0.5, 0.8333, 0.3791], ["N", 0.5, 0.3333, 0.3791], ["N", 0.6667, 0.6667, 0.3791], ["N", 0.8333, 1.0, 0.3791], ["N", 0.6667, 0.1667, 0.3791], ["N", 0.8333, 0.5, 0.3791], ["N", 0.0, 0.8333, 0.3791], ["N", 1.0, 0.3333, 0.3791], ["H", 0.3333, 1.0, 0.3564], ["H", 0.1667, 0.1667, 0.3564], ["H", 0.3333, 0.5, 0.3564], ["H", 0.5, 0.8333, 0.3564], ["H", 0.6667, 0.6667, 0.3564], ["H", 0.6667, 0.1667, 0.3564], ["H", 0.8333, 0.5, 0.3564], ["H", 0.0, 0.8333, 0.3564], ["H", 1.0, 0.3333, 0.3564], ["Ga", 0.9981, 0.5048, 0.0036], ["Ga", 0.1623, 0.8327, 0.9998], ["Ga", 0.0013, 0.0062, 0.0019], ["Ga", 0.1691, 0.3457, 0.9987], ["Ga", 0.3337, 0.6717, 1.0], ["Ga", 0.3314, 0.1617, 0.9974], ["Ga", 0.488, 0.4855, 0.9964], ["Ga", 0.6595, 0.8334, 0.0022], ["Ga", 0.5001, 0.0008, 0.0017], ["Ga", 0.6677, 0.3318, 0.9987], ["Ga", 0.8299, 0.6677, 0.0018], ["Ga", 0.8371, 0.1716, 0.0004], ["N", 0.167, 0.6701, 0.0148], ["N", 0.3304, 0.9975, 0.0142], ["N", 0.171, 0.1752, 0.0129], ["N", 0.3358, 0.5055, 0.0138], ["N", 0.4968, 0.8347, 0.0161], ["N", 0.4995, 0.3272, 0.0128], ["N", 0.6568, 0.6606, 0.0127], ["N", 0.8306, 0.0018, 0.0149], ["N", 0.6693, 0.1686, 0.0145], ["N", 0.826, 0.4998, 0.0155], ["N", 0.9985, 0.8369, 0.015], ["N", 0.0017, 0.3379, 0.0153], ["Ga", 0.1677, 0.6679, 0.058], ["Ga", 0.3327, 0.9999, 0.0575], ["Ga", 0.1686, 0.1689, 0.057], ["Ga", 0.3341, 0.5009, 0.0571], ["Ga", 0.4992, 0.8334, 0.0586], ["Ga", 0.5002, 0.3325, 0.0567], ["Ga", 0.6641, 0.6646, 0.057], ["Ga", 0.8329, 0.0006, 0.0581], ["Ga", 0.6674, 0.1675, 0.0578], ["Ga", 0.8312, 0.4992, 0.0584], ["Ga", 0.0003, 0.8339, 0.0581], ["Ga", 0.0008, 0.3335, 0.0582], ["N", 0.0, 0.5, 0.0721], ["N", 0.1667, 0.8333, 0.0721], ["N", 0.0, 0.0, 0.0721], ["N", 0.1667, 0.3333, 0.0721], ["N", 0.3333, 0.6667, 0.0721], ["N", 0.3333, 0.1667, 0.0721], ["N", 0.5, 0.5, 0.0721], ["N", 0.6667, 0.8333, 0.0721], ["N", 0.5, 0.0, 0.0721], ["N", 0.6667, 0.3333, 0.0721], ["N", 0.8333, 0.6667, 0.0721], ["N", 0.8333, 0.1667, 0.0721], ["Ga", 0.0, 0.5, 0.1156], ["Ga", 0.1667, 0.8333, 0.1156], ["Ga", 0.0, 0.0, 0.1156], ["Ga", 0.1667, 0.3333, 0.1156], ["Ga", 0.3333, 0.6667, 0.1156], ["Ga", 0.3333, 0.1667, 0.1156], ["Ga", 0.5, 0.5, 0.1156], ["Ga", 0.6667, 0.8333, 0.1156], ["Ga", 0.5, 0.0, 0.1156], ["Ga", 0.6667, 0.3333, 0.1156], ["Ga", 0.8333, 0.6667, 0.1156], ["Ga", 0.8333, 0.1667, 0.1156], ["N", 0.1667, 0.6667, 0.1299], ["N", 0.3333, 1.0, 0.1299], ["N", 0.1667, 0.1667, 0.1299], ["N", 0.3333, 0.5, 0.1299], ["N", 0.5, 0.8333, 0.1299], ["N", 0.5, 0.3333, 0.1299], ["N", 0.6667, 0.6667, 0.1299], ["N", 0.8333, 1.0, 0.1299], ["N", 0.6667, 0.1667, 0.1299], ["N", 0.8333, 0.5, 0.1299], ["N", 0.0, 0.8333, 0.1299], ["N", 1.0, 0.3333, 0.1299], ["Ga", 0.1667, 0.6667, 0.1735], ["Ga", 0.3333, 1.0, 0.1735], ["Ga", 0.1667, 0.1667, 0.1735], ["Ga", 0.3333, 0.5, 0.1735], ["Ga", 0.5, 0.8333, 0.1735], ["Ga", 0.5, 0.3333, 0.1735], ["Ga", 0.6667, 0.6667, 0.1735], ["Ga", 0.8333, 1.0, 0.1735], ["Ga", 0.6667, 0.1667, 0.1735], ["Ga", 0.8333, 0.5, 0.1735], ["Ga", 0.0, 0.8333, 0.1735], ["Ga", 1.0, 0.3333, 0.1735], ["N", 0.0, 0.5, 0.1877], ["N", 0.1667, 0.8333, 0.1877], ["N", 0.0, 0.0, 0.1877], ["N", 0.1667, 0.3333, 0.1877], ["N", 0.3333, 0.6667, 0.1877], ["N", 0.3333, 0.1667, 0.1877], ["N", 0.5, 0.5, 0.1877], ["N", 0.6667, 0.8333, 0.1877], ["N", 0.5, 0.0, 0.1877], ["N", 0.6667, 0.3333, 0.1877], ["N", 0.8333, 0.6667, 0.1877], ["N", 0.8333, 0.1667, 0.1877], ["Ga", 0.0, 0.5, 0.2313], ["Ga", 0.1667, 0.8333, 0.2313], ["Ga", 0.0, 0.0, 0.2313], ["Ga", 0.1667, 0.3333, 0.2313], ["Ga", 0.3333, 0.6667, 0.2313], ["Ga", 0.3333, 0.1667, 0.2313], ["Ga", 0.5, 0.5, 0.2313], ["Ga", 0.6667, 0.8333, 0.2313], ["Ga", 0.5, 0.0, 0.2313], ["Ga", 0.6667, 0.3333, 0.2313], ["Ga", 0.8333, 0.6667, 0.2313], ["Ga", 0.8333, 0.1667, 0.2313], ["N", 0.1667, 0.6667, 0.2455], ["N", 0.3333, 1.0, 0.2455], ["N", 0.1667, 0.1667, 0.2455], ["N", 0.3333, 0.5, 0.2455], ["N", 0.5, 0.8333, 0.2455], ["N", 0.5, 0.3333, 0.2455], ["N", 0.6667, 0.6667, 0.2455], ["N", 0.8333, 1.0, 0.2455], ["N", 0.6667, 0.1667, 0.2455], ["N", 0.8333, 0.5, 0.2455], ["N", 0.0, 0.8333, 0.2455], ["N", 1.0, 0.3333, 0.2455], ["H", 0.3333, 1.0, 0.2682], ["H", 0.1667, 0.1667, 0.2682], ["H", 0.3333, 0.5, 0.2682], ["H", 0.5, 0.8333, 0.2682], ["H", 0.6667, 0.6667, 0.2682], ["H", 0.6667, 0.1667, 0.2682], ["H", 0.8333, 0.5, 0.2682], ["H", 0.0, 0.8333, 0.2682], ["H", 1.0, 0.3333, 0.2682], ["O", 0.7231, 0.8713, 0.7533], ["O", 0.315, 0.8279, 0.865], ["Be", 0.2608, 0.9665, 0.9422], ["O", 0.9991, 0.5937, 0.8525], ["O", 0.0715, 0.3066, 0.8945], ["O", 0.8694, 0.1741, 0.6657], ["O", 0.4209, 0.4024, 0.9593], ["Hf", 0.6947, 0.7235, 0.838], ["Be", 0.1427, 0.8556, 0.7777], ["O", 0.5103, 0.7001, 0.8603], ["O", 0.8763, 0.2239, 0.9596], ["O", 0.1786, 0.6665, 0.705], ["Hf", 0.366, 0.4927, 0.8508], ["O", 0.7585, 0.6196, 0.6658], ["O", 0.8777, 0.0137, 0.9105], ["Be", 0.7898, 0.0097, 0.7374], ["Hf", 0.6886, 0.349, 0.9021], ["Be", 0.6002, 0.9962, 0.8986], ["O", 0.9156, 0.4012, 0.7518], ["O", 0.1672, 0.386, 0.958], ["Be", 0.8913, 0.0537, 0.679], ["O", 0.7251, 0.3749, 0.8152], ["O", 0.0318, 0.7155, 0.6693], ["O", 0.3023, 0.3122, 0.7634], ["O", 0.8983, 0.4111, 0.917], ["O", 0.1741, 0.8588, 0.815], ["Be", 0.4982, 0.5142, 0.7054], ["Be", 0.3731, 0.6093, 0.7851], ["Be", 0.613, 0.1414, 0.9455], ["Be", 0.5162, 0.6955, 0.9058], ["O", 0.69, 0.3031, 0.9567], ["Be", 0.2951, 0.1055, 0.6992], ["O", 0.8189, 0.1691, 0.813], ["O", 0.1871, 0.9422, 0.7059], ["O", 0.5168, 0.6706, 0.7699], ["O", 0.1941, 0.1359, 0.8182], ["Be", 0.8828, 0.4535, 0.8326], ["O", 0.8383, 0.342, 0.8632], ["O", 0.9119, 0.5588, 0.7123], ["Be", 0.4143, 0.1101, 0.7521], ["Hf", 0.8107, 0.8527, 0.9396], ["Be", 0.8896, 0.663, 0.6899], ["Be", 0.3167, 0.2815, 0.7308], ["O", 0.494, 0.0339, 0.8221], ["O", 0.7672, 0.7373, 0.7972], ["Hf", 0.104, 0.564, 0.7442], ["Be", 0.4257, 0.2416, 0.8776], ["O", 0.1828, 0.3217, 0.6648], ["Be", 0.0693, 0.1377, 0.8031], ["O", 0.6359, 0.0104, 0.8649], ["O", 0.171, 0.1725, 0.7109], ["Be", 0.3743, 0.2559, 0.9375], ["O", 0.4822, 0.2834, 0.9108], ["O", 0.9968, 0.4576, 0.6649], ["O", 0.4042, 0.1983, 0.7256], ["Be", 0.0245, 0.5807, 0.6861], ["Be", 0.9743, 0.3213, 0.679], ["O", 0.5882, 0.6824, 0.7084], ["Be", 0.6592, 0.7897, 0.7836], ["Hf", 0.016, 0.1947, 0.9347], ["O", 0.3139, 0.3045, 0.8675], ["Hf", 0.1457, 0.656, 0.8203], ["Be", 0.1697, 0.3211, 0.7044], ["Be", 0.8009, 0.7043, 0.8946], ["O", 0.5804, 0.5168, 0.8418], ["O", 0.5441, 0.0669, 0.6642], ["O", 0.641, 0.1403, 0.912], ["Be", 0.3907, 0.3551, 0.7916], ["Hf", 0.0198, 0.95, 0.723], ["O", 0.9653, 0.5191, 0.9643], ["O", 0.2295, 0.2504, 0.9235], ["O", 0.8716, 0.7808, 0.7053], ["O", 0.1437, 0.8288, 0.9583], ["O", 0.493, 0.8394, 0.9117], ["Be", 0.3095, 0.4147, 0.9386], ["O", 0.5584, 0.1585, 0.7669], ["Be", 0.2965, 0.9548, 0.8777], ["Be", 0.6274, 0.3191, 0.7826], ["Hf", 0.6823, 0.1847, 0.8399], ["O", 0.9809, 0.027, 0.9617], ["Be", 0.7361, 0.7353, 0.6858], ["Be", 0.1707, 0.8126, 0.6878], ["Be", 0.3077, 0.7976, 0.9016], ["Be", 0.9549, 0.9505, 0.8871], ["Be", 0.4424, 0.9329, 0.6787], ["O", 0.1148, 0.6978, 0.7734], ["O", 0.3686, 0.5552, 0.9156], ["O", 0.6969, 0.8417, 0.6667], ["Be", 0.5677, 0.7875, 0.6884], ["O", 0.8918, 0.0283, 0.7127], ["O", 0.2966, 0.1488, 0.6656], ["O", 0.9505, 0.8215, 0.9121], ["O", 0.0715, 0.2696, 0.7906], ["O", 0.3489, 0.4603, 0.807], ["O", 0.6569, 0.8772, 0.8142], ["O", 0.2935, 0.8421, 0.6645], ["Be", 0.3145, 0.7119, 0.6855], ["O", 0.9951, 0.4525, 0.8101], ["O", 0.0131, 0.0372, 0.6645], ["O", 0.3326, 0.609, 0.6648], ["O", 0.7962, 0.5621, 0.9031], ["O", 0.783, 0.1392, 0.7443], ["O", 0.482, 0.482, 0.6623], ["O", 0.4656, 0.8334, 0.6977], ["O", 0.3512, 0.7102, 0.809], ["Be", 0.9049, 0.8684, 0.7876], ["Be", 0.6195, 0.4596, 0.6738], ["O", 0.2342, 0.5209, 0.7647], ["Be", 0.2814, 0.6124, 0.9327], ["O", 0.6458, 0.8451, 0.9611], ["O", 0.9255, 0.0046, 0.8021], ["O", 0.1745, 0.6413, 0.9122], ["Be", 0.5992, 0.7315, 0.7413], ["Hf", 0.3291, 0.0615, 0.8114], ["O", 0.4798, 0.2941, 0.8038], ["Be", 0.6233, 0.2134, 0.6799], ["Be", 0.8657, 0.3636, 0.9505], ["Hf", 0.9771, 0.6643, 0.9341], ["O", 0.2051, 0.5269, 0.8528], ["O", 0.8438, 0.6958, 0.9609], ["O", 0.5233, 0.9998, 0.961], ["Be", 0.5852, 0.332, 0.7257], ["O", 0.017, 0.8834, 0.7647], ["Hf", 0.0404, 0.4659, 0.8829], ["O", 0.5889, 0.4492, 0.7072], ["Hf", 0.4778, 0.8536, 0.8392], ["O", 0.6694, 0.7173, 0.9094], ["O", 0.6465, 0.3403, 0.6617], ["O", 0.3572, 0.7105, 0.9598], ["O", 0.6819, 0.4137, 0.7547], ["O", 0.3337, 0.4294, 0.7095], ["Be", 0.5026, 0.8501, 0.9491], ["Be", 0.5943, 0.3844, 0.8312], ["O", 0.2871, 0.9997, 0.7688], ["O", 0.2907, 0.9282, 0.9109], ["O", 0.0367, 0.3344, 0.7121], ["Be", 0.9605, 0.3034, 0.8017], ["Be", 0.1761, 0.2376, 0.89], ["Be", 0.9129, 0.2769, 0.7356], ["Be", 0.8003, 0.0217, 0.8089], ["Be", 0.662, 0.1703, 0.7425], ["Be", 0.8199, 0.4603, 0.7386], ["O", 0.3203, 0.0839, 0.8605], ["O", 0.5765, 0.2879, 0.8612], ["O", 0.3274, 0.1163, 0.9571], ["O", 0.8475, 0.8096, 0.8649], ["Be", 0.1648, 0.1653, 0.6725], ["O", 0.0871, 0.0826, 0.876], ["Be", 0.3352, 0.4663, 0.6729], ["Be", 0.2033, 0.1298, 0.8533], ["Be", 0.2156, 0.3781, 0.7776], ["O", 0.6515, 0.2367, 0.713]]}, "definitions": "The barrier for holes is the channel's valence edge less the insulator's, and that for electrons is the insulator's conduction edge less the channel's. By our own rule, the glass's valence edge passes over one filled level for every 20 anions, which in oxides usually puts it 0.2 to 0.7 eV under the highest, and with nitrogen can put it further. Its conduction edge passes over up to as many empty levels that are spread over fewer than ten atoms.", "run_times": ["r²SCAN and HSE06 on the channel's crystal (4 atoms): 11 s on 16 vCPUs (Intel Xeon).", "melt, quench and vibrations of the glass with PET-MAD, 6 runs (132 atoms): 2,787 to 2,950 s each on 4 vCPUs (AMD EPYC).", "r²SCAN relaxation of the glass in the DFT code, 6 runs (132 atoms): 144 to 952 s each on 16 vCPUs (AMD EPYC, Intel Xeon).", "levels of the glass in the DFT code, once with HSE06 and twice with dielectric-dependent PBE0, 6 runs (132 atoms): 293 to 838 s each on 16 vCPUs (AMD EPYC, Intel Xeon).", "melt and quench of the insulator on the channel with PET-MAD, 10 runs (320 atoms): 1,112 to 2,140 s each on 16 vCPUs (AMD EPYC, Intel Xeon).", "r²SCAN relaxation of the stack in the DFT code, 10 runs (410 atoms): 346 to 1,168 s each on 16 vCPUs (AMD EPYC, Intel Xeon)."]}